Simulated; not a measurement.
{"material": "P6/mmm SrPd₅(0001) on Fm-3m Rh(111)", "family": "joints between two conductors", "design": {"substrate": "Rh", "film": "SrPd5", "fit": 1}, "method": "One abrupt interface between two stoichiometric slabs in vacuum, at 0 K, with the film strained to the substrate. Indices are on the axes of each space group's standard setting. Each crystal was relaxed beforehand in r²SCAN+rVV10 in VASP. The learned potential PET-MAD ranked its faces and endings, and with D3 chose the arrangement, and but for magnetic metals and some other magnets set the film's thinning and inner displacements and each slab's far face, which DFT holds as they are. r²SCAN+rVV10 in our DFT code (PAW, 480 eV, dipole correction) relaxed up to 6 Å on each side of the interface, and the same atoms of each slab alone, for up to three pairs of endings. The values are those of the pair with the highest work of separation less the cost of its two cuts, which is the potential's less what the bare slabs gain in DFT.", "check_against_measurements": {"summary": "The works were compared with published values for 30 pairs. The 6 pairs of solid elements, whose values rest on estimated surface energies, were 0.27 J/m² off (root mean square), but the 24 of a metal on a carbide, nitride or boride, mostly measured as liquid drops and then raised by 28% (the median by which the solid metals' calculated surface energies exceed their liquids' measured surface tensions), were 1.3 J/m² too high on average, and their differences hardly beat predicting none (1.15 against 1.26 J/m²). The work functions of 41 faces, nearly all of elements, were 0.31 eV off, and 0.11 eV too low on average. Works between other compounds, and the distance, are unchecked. About a fifth of the library was added after this comparison: most of its magnets, ordered alloys and semimetals, every crystal of over 24 atoms, and those with Pr, Nd or a noble gas.", "properties": {"work of separation": {"bar": "missed, with an error in a change of 1.18 J/m², against a bar of 0.45 and 1.44 for predicting no change", "least_change_taken_as_resolved": "1.45 J/m²"}, "contact potential": {"bar": "missed, with an error in a change of 0.41 eV, against a bar of 0.30 and 0.82 for predicting no change", "least_change_taken_as_resolved": "0.45 eV"}}}, "warnings": ["Nothing tests how far the two crystals would react in time, or whether this interface could be grown. Other faces, endings or oxygen contents can give very different values."], "substrate": {"formula": "Rh", "space_group": "Fm-3m", "lattice_lengths_A": [3.795, 3.795, 3.795], "face": "(111)", "cells_in_the_ending": 1, "outer_planes_before_relaxing": "Rh, Rh at 2.2 Å", "bare_work_function_eV": 5.22}, "film": {"formula": "SrPd5", "space_group": "P6/mmm", "lattice_lengths_A": [5.387, 5.387, 4.39], "face": "(0001)", "cells_in_the_ending": 1, "outer_planes_before_relaxing": "Pd₃, SrPd₂ at 2.2 Å", "on_the_relaxed_bare_face": "each element's outermost atom lies at a depth of 0.0 Å for Pd and 2.0 Å for Sr", "note": "The lattice lengths are the unstrained crystal's, and the bare levels the strained film's.", "bare_work_function_eV": 5.1}, "fit": "1 cell of SrPd₅(0001) on 4 of Rh(111), with [2-1-10] along [10-1], in 24.9 Å² and 42 atoms; the film is strained by −0.4% and −0.4% in the plane and +0.5% along its normal", "values": {"work_of_separation_J_per_m2": 3.88, "shortest_distance_across_A": 2.68, "contact_potential_eV": -0.12}, "standard_errors": {}, "definitions": {"work_of_separation_J_per_m2": "The energy to part the interface into two relaxed slabs, with the film still strained.", "shortest_distance_across_A": "The shortest distance between an atom of the substrate and one of the film.", "contact_potential_eV": "The film's work function less the substrate's, on the bare faces that join."}, "search": ["the learned potential PET-MAD, with D3's dispersion, relaxed 32 placings of 2 pairs of endings, and has a work of separation of 4.12 J/m² for this one", "SrPd₅ ends, before relaxing and in one cell of its face, in Pd₃, SrPd₂ at 2.2 Å"], "other_endings": ["in the same DFT with SrPd₅ ending in SrPd₂, Pd₃ at 2.2 Å, which ranks 0.46 J/m² behind: contact potential −1.31 eV and work of separation 3.45 J/m², with a bare work function of 3.91 eV for SrPd₅ and Pd–Rh nearest across (its joined cell's furthest atom, of Sr, moved 0.46 Å)"], "bonding": "shortest distance across 2.68 Å (Pd–Rh, the film's atom first); contacts within 1.17 times their covalent radii and 0.7 Å of both atoms' shortest: Pd–Rh 36.1 per nm² at 2.68–2.70 Å", "structure": {"cell_A": [[5.366, 0.0, 0.0], [-2.683, 4.647, 0.0], [0.0, 0.0, 38.4]], "symbols": "Rh Rh Rh Rh Rh Rh Rh Rh Rh Rh Rh Rh Rh Rh Rh Rh Rh Rh Rh Rh Rh Rh Rh Rh Sr Pd Pd Pd Pd Pd Sr Pd Pd Pd Pd Pd Sr Pd Pd Pd Pd Pd", "substrate_atoms": 24, "positions_from_the_learned_potential_A": [[1.34, 0.77, 7.21], [0.0, 1.55, 9.35], [0.01, 0.0, 11.51], [1.35, 0.78, 13.71], [0.0, 1.55, 15.89], [-0.0, 0.01, 18.04], [0.0, 3.1, 7.21], [-1.34, 3.87, 9.35], [-1.34, 2.33, 11.51], [0.0, 3.1, 13.71], [-1.33, 3.88, 15.88], [-1.33, 2.32, 18.04], [4.03, 0.77, 7.21], [2.68, 1.55, 9.35], [2.69, 0.0, 11.51], [4.03, 0.78, 13.71], [2.69, 1.55, 15.89], [2.7, 0.01, 18.05], [2.69, 3.1, 7.21], [1.34, 3.87, 9.35], [1.35, 2.33, 11.51], [2.69, 3.1, 13.71], [1.35, 3.88, 15.89], [1.35, 2.33, 18.05], [4.03, 0.78, 30.89], [-1.34, 3.88, 31.19], [1.35, 2.33, 31.19], [1.35, 0.78, 28.97], [0.0, 3.1, 28.97], [2.69, 3.1, 28.97], [4.03, 0.78, 26.72], [-1.34, 3.88, 26.79], [1.35, 2.32, 26.79], [1.35, 0.78, 24.6], [0.01, 3.1, 24.6], [2.69, 3.1, 24.6], [4.03, 0.78, 22.27], [-1.33, 3.88, 22.42], [1.35, 2.33, 22.43], [1.35, 0.78, 20.24], [0.01, 3.1, 20.24], [2.69, 3.1, 20.24]], "relaxed_positions_A": [[1.34, 0.77, 7.21], [0.0, 1.55, 9.35], [0.01, 0.0, 11.51], [1.35, 0.78, 13.71], [0.01, 1.55, 15.89], [-0.0, 0.01, 18.04], [0.0, 3.1, 7.21], [-1.34, 3.87, 9.35], [-1.34, 2.33, 11.51], [0.01, 3.1, 13.71], [-1.33, 3.87, 15.87], [-1.34, 2.31, 18.04], [4.03, 0.77, 7.21], [2.68, 1.55, 9.35], [2.69, 0.0, 11.51], [4.03, 0.78, 13.71], [2.7, 1.55, 15.9], [2.7, 0.01, 18.04], [2.69, 3.1, 7.21], [1.34, 3.87, 9.35], [1.35, 2.33, 11.51], [2.69, 3.1, 13.71], [1.35, 3.88, 15.89], [1.34, 2.33, 18.04], [4.03, 0.78, 30.92], [-1.34, 3.88, 31.21], [1.35, 2.33, 31.21], [1.35, 0.78, 28.99], [0.01, 3.1, 28.99], [2.69, 3.1, 28.99], [4.03, 0.78, 26.74], [-1.34, 3.88, 26.81], [1.35, 2.33, 26.81], [1.35, 0.78, 24.62], [0.01, 3.1, 24.63], [2.69, 3.1, 24.62], [4.03, 0.78, 22.32], [-1.33, 3.87, 22.43], [1.34, 2.33, 22.45], [1.35, 0.78, 20.24], [0.01, 3.1, 20.24], [2.69, 3.1, 20.24]], "largest_force_eV_per_A": 0.029}, "run_times": ["structure search with the learned potential PET-MAD and D3 (42 atoms): 141 s on 16 vCPUs (AMD EPYC).", "r²SCAN+rVV10 relaxation of a slab in our DFT code, 5 runs (18 to 42 atoms): 24 to 124 s each on 16 vCPUs (AMD EPYC).", "r²SCAN+rVV10 single point of a slab in our DFT code, 5 runs (18 to 42 atoms): 18 to 184 s each on 16 vCPUs (AMD EPYC, Intel Xeon)."]}